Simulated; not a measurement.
{"formula": "LiZnNbO4", "space_group": "P4_322", "property": "refractive index and optical absorption", "method": {"name": "r²SCAN by independent particles, moved to HSE06's gap, without excitons, local fields, phonons or spin–orbit coupling", "program": "dft", "known_error": "In our tests on 54 crystals with direct gaps over 1.2 eV, it missed the refractive index measured below the gap by 3% on average, while Abbe numbers were about a quarter too high, and absorption near the edge was often only half the measured."}, "notes": ["The onsets share the error of HSE06's gap. In our tests on 35 oxides of early transition metals to which it gave over 4 eV, HSE06's gap was always wider than the measured one, mostly an edge of absorption, by 1.0 eV on average.", "The remaining notes are on the crystal's structure and ground state.", "In a wide-gap oxide of Ti, V, Nb, Ta, Mo or W, the gap in r²SCAN is typically 0 to 15% below the measured edge of absorption, by our tests."], "values": {"refractive_index_at_long_wavelengths": 2.04, "electronic_permittivity": 4.15, "refractive_index_at_589_nm": 2.08, "refractive_index_at_589_nm_by_polarisation": {"across c": 2.08, "along c": 2.09}, "birefringence_at_long_wavelengths": 0.005, "birefringence_at_589_nm": 0.009, "abbe_number": 31, "onset_of_direct_absorption_at_1_per_μm_eV": 4.75, "onset_above_band_gap_eV": 0.17, "onset_of_direct_absorption_at_10_per_μm_eV": 5.5, "direct_absorption_at_589_nm_per_μm": 0, "efficiency_of_an_ideal_solar_cell_0.5_μm_thick_by_direct_absorption_percent": 0.0}, "structure": {"cell": {"a": 6.075, "c": 8.356}, "sites": [["Li", "4a", 0, 0.2153, 0], ["Zn", "4c", 0.2589, 0.2589, 0.625], ["Nb", "4b", 0.5, 0.2128, 0], ["O", "8d", 0.0163, 0.2631, 0.2529], ["O", "8d", 0.2657, 0.4816, 0.0159]], "relaxed_in": "r²SCAN", "starting_structure": "a measured one from the Crystallography Open Database"}, "ground_state": {"method": "r²SCAN", "program": "dft", "energy_above_hull_meV_per_atom": 0, "magnetic_order": "none"}, "notes_on_the_results": {"notes": ["Every transition is moved up by 1.15 eV, which makes the least direct gap 4.72 eV, as in HSE06. The band gap in HSE06 is 4.59 eV, and without phonons nothing is absorbed between the two.", "The transition across r²SCAN's least direct gap, at Γ, is allowed: its Kane energy 2|p|²/m is 1.00 eV, as a mean over polarisations (0.79 across c and 1.4 along c). That is summed over the 3 transitions within about 0.03 eV of the lowest.", "The polarisations' onsets lie close together: their spread, from where one reaches 1 per μm to where all do, is 0.02 eV.", "Up to 12 eV, the mean ε₂, smoothed, has peaks of 7.2 at 6.6 eV and 5.0 at 10.3 eV."]}, "run_times": {"this_property": ["HSE06 single point with band energies (28 atoms, 3×3×3 k-mesh, bands at 6 k-points): 43 s on 16 vCPUs (AMD EPYC).", "r²SCAN single point with independent-particle optics, 2 runs (28 atoms, 64 k-points): 42 s (1 k-point for the optics, 65 empty bands) and 12 min (93 empty bands) on 4 vCPUs (AMD EPYC).", "Together these used 60 vCPU-minutes."]}}